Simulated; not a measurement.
{"formula": "SrLaMnFeO6", "space_group": "Cm", "property": "magnetic ordering temperature, exchange couplings and magnons", "method": {"name": "r²SCAN+U (U = 1.7 eV on Mn and 2.5 eV on Fe) fit to collinear orders' energies, with a classical Monte Carlo", "program": "The DFT code and UppASD 6.0.2", "known_error": "On oxides and fluorides with a U it was mostly too low, and came within a quarter of the measured ordering temperature for 7 of 9 in our first test but only 1 of 11 in a second, where it gave 0.1 to 2 times the measured one, and it was far too high for a ferromagnetic iodide."}, "notes": ["The couplings are from the energies of collinear orders, with the relaxed crystal held. 36 runs were made, in cells of up to 40 atoms. The k-meshes have 18 to 36 points.", "The Curie–Weiss temperature is much rougher than an ordering temperature, and can have the wrong sign where couplings compete.", "A coupling's neighbours are the number of such pairs that an atom of its first site has, on average.", "With a U the couplings and magnons may still be too strong. Classical spins order too low, which can hide that in the temperature.", "The remaining notes are on the crystal's structure and ground state.", "In our tests on oxides, the gap in r²SCAN with a U missed measured ones by 0.5 eV on average, and was about as often too wide as too narrow.", "r²SCAN+U can choose the wrong magnetic order, or give one to a crystal that really has none."], "caution": "Some of these results are doubtful; see the notes after them.", "values": {"curie_temperature_K": 159, "mean_field_temperature_K": 313, "curie_weiss_temperature_K": 244, "model_keeps_the_order": true, "magnon_bandwidth_meV": 114, "mean_spins_with_what_they_induce_μB": {"Mn": 3.0, "Fe": 5.0}, "chief_couplings": [{"pair": "Mn–Fe", "distance_Å": 3.86, "neighbours": 1, "J_meV": 18.6}, {"pair": "Mn–Fe", "distance_Å": 3.86, "neighbours": 1, "J_meV": 13.6}, {"pair": "Mn–Fe", "distance_Å": 3.88, "neighbours": 2, "J_meV": 18.8}, {"pair": "Mn–Fe", "distance_Å": 3.88, "neighbours": 2, "J_meV": 18.5}, {"pair": "Fe–Fe", "distance_Å": 5.47, "neighbours": 4, "J_meV": 0.27}, {"pair": "Fe–Fe", "distance_Å": 7.71, "neighbours": 2, "J_meV": -6.1}, {"pair": "Fe–Fe", "distance_Å": 7.75, "neighbours": 4, "J_meV": -6.4}, {"pair": "Mn–Mn", "distance_Å": 5.47, "neighbours": 2, "J_meV": -1.1}, {"pair": "Mn–Mn", "distance_Å": 5.47, "neighbours": 8, "J_meV": -1.0}, {"pair": "Mn–Mn", "distance_Å": 5.5, "neighbours": 2, "J_meV": -1.4}, {"pair": "Mn–Mn", "distance_Å": 7.75, "neighbours": 4, "J_meV": -0.7}]}, "structure": {"cell": {"a": 9.467, "b": 5.462, "c": 5.504, "beta": 125.46}, "sites": [["Sr", "2a", 0, 0, 0], ["La", "2a", 0.4995, 0, 0.4949], ["Mn", "2a", 0.75, 0, 0.2492], ["Fe", "2a", 0.2496, 0, 0.7485], ["O", "2a", 0.5048, 0, 0.9472], ["O", "2a", 0.9948, 0, 0.5382], ["O", "4b", 0.2233, 0.2583, 0.4708], ["O", "4b", 0.2763, 0.2508, 0.0348]], "relaxed_in": "r²SCAN+U (U = 1.7 eV on Mn and 2.5 eV on Fe)", "starting_structure": "a calculated one from the Materials Project"}, "ground_state": {"method": "r²SCAN+U", "program": "dft", "energy_above_hull_meV_per_atom": 0, "magnetic_order": "ferromagnetic"}, "notes_on_the_results": {"notes": ["They are fitted to E = −Σ J e·e over pairs of unit vectors, so a positive J favours parallel spins. There are 20 couplings, out to 7.8 Å, which take in those of longer bonds. Of the couplings, 8 are too small to tell from none, and taken as none. The fit has no separate term for 2 bonds within that reach, the shortest at 6.72 Å, so their couplings are either missing or taken in by others. The fit misses the energies by 0.38 meV per spin, where those energies span 110 meV per spin.", "All of one atom's couplings add up to: Mn +90.7, Fe +70.1 meV.", "In the model this order is stable against every small turn, so no spiral, canting or other order lies lower.", "The order's stiffness depends on distant couplings, which stand in for all longer ones, so the Monte Carlo's figure is rough.", "The magnons are from linear spin-wave theory without anisotropy, and the stiffness D of ħω = Dq² is 16 meV Å², the geometric mean of three principal values that run from 14 to 19. That is an exchange stiffness A of 0.46 pJ/m. But the long waves depend too much on distant couplings for that to be given as a value.", "With the same couplings, quantum spins that all had one S would have mean-field and Curie–Weiss temperatures (S + 1)/S times as large as these classical ones. But the model's moments differ in size, and if the real spins do too, no such factor holds.", "The remaining notes are on the crystal's structure and ground state.", "The crystal's relaxation began in space group Pc with 20 atoms in the primitive cell, and ended within 0.03 Å of the higher symmetry of space group Cm."]}, "run_times": {"this_property": ["r²SCAN+U single point, 2 runs (20 atoms, 36 k-points, spin-polarised): 24 to 25 s each on 4 vCPUs (AMD EPYC).", "r²SCAN+U single point, 34 runs (spin-polarised): from 11 s (20 atoms, 36 k-points) to 38 s (40 atoms, 24 k-points) on 16 vCPUs (AMD EPYC), summing to 13 min.", "UppASD, classical Heisenberg Monte Carlo temperature scan with the model's ground state and spin waves (4 spins and 38 couplings per cell, supercells of some thousands of spins): 24 s on 16 vCPUs (AMD EPYC).", "Together these used 3.6 vCPU-hours."]}}